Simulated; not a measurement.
{"formula": "SnS", "space_group": "P-1", "property": "dielectric response", "method": {"name": "r²SCAN perturbation theory for the field, and r²SCAN+rVV10 finite displacements for the vibrations, at 0 K", "program": "dft", "known_error": "In our tests against measurements, in r²SCAN, electronic permittivities of main-group and closed-shell compounds were typically 4% too high (65 crystals), and static ones over 40 were from 6 to 130% too high, the largest worst (8, mostly measured at room temperature)."}, "notes": ["In our tests on crystals that have gaps under 1.5 eV and no Pb or Bi, the electronic permittivity was up to 40% off.", "The indices and the reflectance, at normal incidence, hold well below the gap and above the vibrations, and the polarisability is by Clausius and Mossotti's relation. A single permittivity is a mean over directions, and the single index and the reflectance follow from the mean electronic permittivity. The principal indices are listed lowest first, and the birefringence is their spread.", "Tensors have x along a and y in the plane of a and b, and a Born tensor is that of the atom at its site's listed position, with a row for each direction of the field. An element's sites are numbered in the structure's order.", "The listed frequencies are harmonic, at Γ and transverse, with each degenerate set given once. Stability away from Γ wasn't calculated.", "The values leave out spin–orbit coupling."], "caution": "Some of these results are doubtful; see the notes after them.", "structure": {"cell": {"a": 5.819, "b": 5.918, "c": 6.058, "alpha": 77.24, "beta": 77.13, "gamma": 89.79}, "sites": [["Sn", "2i", 0.2207, 0.4695, 0.2477], ["Sn", "2i", 0.2765, 0.0718, 0.7425], ["S", "2i", 0.2009, 0.9203, 0.1925], ["S", "2i", 0.3005, 0.5074, 0.804]], "relaxed_in": "r²SCAN+rVV10", "starting_structure": "a calculated one from the Alexandria database"}, "values": {"static_permittivity": 53.4, "electronic_permittivity": 12.6, "ionic_permittivity": 40.8, "refractive_index": 3.55, "principal_refractive_indices": [3.366, 3.48, 3.778], "birefringence": 0.412, "reflectance_below_the_gap": 0.314, "electronic_polarisability_Å3_per_formula_unit": 9.39, "static_permittivity_tensor": [[104, -8.1, -2.6], [-8.1, 34.7, -1.3], [-2.6, -1.3, 21.0]], "electronic_permittivity_tensor": [[13.9, -0.8, 0.1], [-0.8, 12.3, -0.4], [0.1, -0.4, 11.5]], "born_charges_e": [{"site": "Sn1", "mean": 3.66, "tensor": [[4.41, -0.35, -0.16], [-0.08, 3.49, 0.39], [-0.27, -0.27, 3.09]]}, {"site": "Sn2", "mean": 3.72, "tensor": [[4.15, 0.07, 0.01], [-0.19, 3.67, -0.53], [0, 0.19, 3.35]]}, {"site": "S1", "mean": -3.58, "tensor": [[-4.17, 0.47, 0.08], [0.44, -3.51, 0.97], [0.23, 0.63, -3.06]]}, {"site": "S2", "mean": -3.8, "tensor": [[-4.39, -0.19, 0.07], [-0.17, -3.64, -0.84], [0.04, -0.55, -3.37]]}], "infrared_active_frequencies_cm-1": [58, 70, 84, 102, 145, 164, 211, 221, 237], "permittivity_that_each_adds": [4.24, 0.8, 14.6, 12.0, 1.21, 4.34, 1.02, 2.36, 0.19], "other_optical_frequencies_cm-1": [45, 55, 64, 75, 91, 101, 149, 172, 192, 222, 239, 255], "highest_polar_longitudinal_frequency_cm-1": 292}, "measured": ["Measured on SnS (Pnma): electronic permittivity 19 (single crystal, along b, 300 K, oscillator fit to polarised far-infrared reflectivity).", "Measured on SnS (Pnma): electronic permittivity 14 (single crystal, along c, 300 K, oscillator fit to polarised far-infrared reflectivity).", "Measured on SnS (orthorhombic): refractive index 3.6 (single crystal, infrared, extrapolated to zero wavelength, excluding lattice and free-carrier parts, infrared reflection).", "Measured on SnS (orthorhombic, distorted NaCl, Pnma): static permittivity 32."], "ground_state": {"method": "r²SCAN+rVV10", "program": "dft", "energy_above_hull_meV_per_atom": 17, "magnetic_order": "none"}, "notes_on_the_results": {"notes": ["Light that passes straight through the layers has indices of 3.452 and 3.774, which differ by 0.323. The least direct gap is only 1.31 eV in r²SCAN+rVV10, whose gaps are usually too narrow, so the electronic permittivity and the figures that grow with it may be too large. In our tests r²SCAN's ε∞ was 7% above measurement in GaAs, but 29% in Cu₂O, whose band edge has d states.", "For a field straight across the layers the static permittivity is 21.0. Of the 40.8 that the ions add to the mean permittivity, 14.6 comes from the vibration at 84 cm⁻¹ (kinetic energy 61% Sn and 39% S), 12.0 from that at 102 cm⁻¹ (57% Sn and 43% S) and 4.34 from that at 164 cm⁻¹ (79% S and 21% Sn). The lowest vibration that adds 0.1 or more is at 58 cm⁻¹ (91% Sn), and adds 4.24. The polar vibrations' mean frequency, weighted by what each adds and taken over inverse squares, is 91 cm⁻¹.", "The lowest optical vibration's kinetic energy is 98% Sn, and the highest one's 89% S and 11% Sn.", "The structure's symmetry forbids piezoelectricity.", "The remaining notes are on the crystal's structure and ground state.", "The crystal lies 17 meV per atom above another structure of this formula, a measured one (COD 8104281) in space group Pnma.", "At its size, the gap in r²SCAN+rVV10 is typically 20 to 40% too narrow, by our tests, and can be under half the real one."]}, "run_times": {"this_property": ["r²SCAN+rVV10 finite-difference Γ-point phonons with their ground state (8 atoms, 120 k-points): 2.3 min on 16 vCPUs (Intel Xeon).", "r²SCAN DFPT permittivity and Born charges with their ground state (8 atoms, 120 k-points, 432-point k-mesh for the density and further k-points of its own for the field's response): 2.3 min on 16 vCPUs (Intel Xeon).", "Together these used 73 vCPU-minutes."]}}